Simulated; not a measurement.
{"formula": "K2LaUTe4", "space_group": "P2/m", "property": "orbital make-up of the electronic states", "method": {"name": "r²SCAN+rVV10, with Löwdin's projections of the states", "program": "our DFT code", "known_error": "In our tests on 61 crystals, our DFT code and VASP agreed within 0.05 eV on a centre and 1 point on a share nine times in ten, but another choice of orbitals often changes a share by 10 to 60% of itself, and typically moves a centre by 0.1 eV, or by 0.3 for an early metal's d and 0.7 for a metal's p."}, "notes": ["Our DFT code projects the states on free atoms' orbitals, made orthogonal by Löwdin's method, and our own script averages over energy, so counts and shares are approximate.", "A shell's centre is the mean energy of the middle 80% of its filled states, over all its element's atoms, and its marks are the means around their 10% and 90% points. Its count includes its share of the bonds, so a formally empty shell has one too.", "Energies are from the valence-band top, and states are counted down to −12 eV, or −17 for K 3p, La 5d, U 6d, Te 5s and Te 5p. A shell may have gaps between its marks, so its centre is a mean and needn't be a level. Weight in a distant band can pull a mark far out, and the centre too.", "In reality the 5f states of U are much changed by spin–orbit coupling and by correlation, which are left out, so their figures are only a rough guide.", "The shares of the highest filled and the lowest empty state are means over any states that are degenerate with them. Those within 0.3 eV can differ, since a flatter band nearby can outweigh that state.", "The rest of the states lies in shells that aren't named, such as most elements' outer s, or in no orbital, as between the atoms. Most metals' empty p shells aren't projected on, so their neighbours' counts and shares take in part of that weight.", "The d shells of La and U are wide enough to take in part of the neighbours' states, so their weight in the filled states can be too high.", "The f shell of La is empty in the free atom, so its count is mixed in from other states, and its weight in the filled states depends much on the projection.", "These states are calculated without spin–orbit coupling, which would split Te 5p, and could mix or swap the make-up of the band edges.", "The remaining notes are on the crystal's structure and ground state.", "A partly filled 5f shell has several states in r²SCAN, and a calculation can end in one that is up to 0.1 eV per atom above the lowest, with another gap and another ranking of the magnetic orders.", "The ground state's moments on uranium are the spins alone, without the orbital moments that spin–orbit coupling brings. The real moments on uranium, and their order, may be quite different, or they may vanish.", "The ground state's two gaps alone don't show whether spin–orbit coupling has inverted the bands.", "With spin–orbit coupling a gap in r²SCAN+rVV10 is usually too narrow, unless the bands are inverted, so it needn't be nearer the real one than the gap without.", "r²SCAN+rVV10 can choose the wrong magnetic order, or give one to a crystal that really has none."], "caution": "The crystal's structure or ground state is in some doubt; see the notes after the results.", "values": {"filled_shells": {"K 3p": {"electrons_per_atom": 6.0, "centre_eV": -14.82, "lower_mark_eV": -14.9, "upper_mark_eV": -14.8}, "La 5d": {"electrons_per_atom": 1.8, "centre_eV": null, "lower_mark_eV": null, "upper_mark_eV": -2.3}, "La 4f": {"electrons_per_atom": 0.2, "centre_eV": -2.16, "lower_mark_eV": -4.2, "upper_mark_eV": -1.5}, "U 6d": {"electrons_per_atom": 1.9, "centre_eV": null, "lower_mark_eV": null, "upper_mark_eV": -2.4}, "U 5f": {"electrons_per_atom": 3.2, "centre_eV": -0.22, "lower_mark_eV": -1.4, "upper_mark_eV": -0.1}, "Te 5s": {"electrons_per_atom": 1.7, "centre_eV": -11.09, "lower_mark_eV": -11.4, "upper_mark_eV": -10.9}, "Te 5p": {"electrons_per_atom": 4.7, "centre_eV": -2.69, "lower_mark_eV": -3.7, "upper_mark_eV": -1.9}}, "shares_within_0.3_eV_of_the_valence_band_top_percent": {"U 5f": 94, "Te 5p": 3, "La 5d": 1, "U 6d": 1, "the rest": 1}, "shares_within_0.3_eV_of_the_conduction_band_bottom_percent": {"U 6d": 37, "La 5d": 35, "Te 5p": 8, "U 5f": 4, "La 4f": 2, "the rest": 13}, "shares_of_the_highest_filled_state_percent": {"U 5f": 88, "Te 5p": 10, "La 4f": 1, "the rest": 1}, "shares_of_the_lowest_empty_state_percent": {"U 6d": 45, "La 5d": 36, "Te 5p": 7, "the rest": 12}, "other_spins_edge_below_the_valence_band_top_eV": 1.49, "other_spins_edge_above_the_conduction_band_bottom_eV": 0.22, "top_and_bottom_have_opposite_spins": false}, "structure": {"cell": {"a": 8.044, "b": 4.643, "c": 8.521, "beta": 108.34}, "sites": [["K", "1a", 0, 0, 0], ["K", "1e", 0.5, 0.5, 0], ["La", "1f", 0, 0.5, 0.5], ["U", "1g", 0.5, 0, 0.5], ["Te", "2m", 0.2437, 0, 0.7203], ["Te", "2n", 0.264, 0.5, 0.2814]], "relaxed_in": "r²SCAN+rVV10", "starting_structure": "a calculated one from the Alexandria database"}, "ground_state": {"method": "r²SCAN+rVV10", "program": "our DFT code", "energy_above_hull_meV_per_atom": 0, "magnetic_order": "ferromagnetic", "kind_of_order_is_decided_in_this_method": false}, "notes_on_the_results": {"notes": ["Part of La 5d lies far down, among the s bands, which pull its lower mark down to −9.4 eV, and can pull its centre too, which comes out at −3.41 eV, so neither is given as a value.", "Part of U 6d lies far down, among the s bands, which pull its lower mark down to −10.9 eV, and can pull its centre too, which comes out at −3.78 eV, so neither is given as a value.", "The highest energy at which K 3p holds most of the states is −14.74 eV, and the next band begins 3.00 eV above that.", "The remaining notes are on the crystal's structure and ground state.", "The magnetic order is undecided, since the lowest states are too close to rank with confidence.", "The gap depends on the order: in r²SCAN+rVV10 and on the same k-points, another state, with opposed spins and no net moment, has a gap that is 0.14 eV wider.", "In r²SCAN+rVV10, a gap as narrow as this crystal's is often half the real one, or less."]}, "run_times": {"this_property": ["Our DFT code, r²SCAN+rVV10 single point with density of states (8 atoms, 112 k-points, 672-point k-mesh for the density of states, spin-polarised): 6.4 min on 16 vCPUs (Intel Xeon)."]}}